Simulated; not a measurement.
{"formula": "LaAl2B28", "space_group": "P1", "property": "relaxed structure and formation energy", "method": {"name": "r²SCAN", "program": "dft", "known_error": "On alloys and other crystals with few anions or none in our tests, it missed measured formation enthalpies by 0.05 eV per atom and volumes by 1.5% on average. Its competing phases and elements may have used any of our builds. Put on one zero, their energies agreed within 0.13 meV per atom in nine of ten, but about one magnetic run in fifty ended in another state."}, "notes": ["A learned potential took the relaxation's first steps, and DFT finished it. No distortion of lower symmetry was looked for, except any that an order of spins or orbitals brings, so the crystal may be unstable against one.", "The hull is built from a list of measured and predicted phases of these elements, in the same method. Most of those were relaxed by a learned potential and then loosely by DFT, which in a few left the potential's cell as it was.", "A label such as La1 counts that element's sites, in the structure's order.", "The formation energy is relative to double hcp La, fcc Al and α-rhombohedral B."], "caution": "Some of these results are doubtful; see the notes after them.", "values": {"formation_energy_eV_per_atom": -0.153, "energy_above_hull_meV_per_atom": 15, "cohesive_energy_eV_per_atom": 6.1, "band_gap_eV": 0.1, "density_g_per_cm3": 3.25, "volume_Å3_per_atom": 8.17, "magnetic_order": "none", "dimensions_of_bonding": 3, "is_polar": true, "nearest_neighbours_Å": {"B–B": 1.73, "Al–B": 2.03, "La–B": 2.53}, "neighbours": {"La1": "20 B at 2.58 to 3.36 Å, 2 Al at 3.57 and 3.61 Å and 1 La at 3.72 Å [4 more B at 3.80 to 3.89 Å]", "La2": "18 B at 2.53 to 3.02 Å, 2 Al at 3.37 and 3.73 Å and 1 La at 3.72 Å [2 more B at 3.40 to 3.41 Å]", "Al1": "14 B at 2.08 to 2.66 Å", "Al2 and Al3": "12 B at 2.03 to 2.58 Å [more B from 2.67 Å]", "Al4": "16 B (2 at 2.14 to 2.15 and 14 at 2.56 to 3.08 Å, the nearest two 58° apart) and 1 La at 3.37 Å [4 more B at 3.11 to 3.18 Å]", "B1, B14, B44 and B56": "6 B at 1.75 to 1.85 Å", "B2, B4, B9, B15, B16, B19, B26, B38, B40, B42, B53 and B55": "6 B at 1.74 to 1.89 Å and 1 La at 2.69 to 3.01 Å", "B3, B17, B41 and B54": "6 B at 1.77 to 1.89 Å and 2 La at 2.80 to 3.02 Å", "B5, B6, B22, B23, B24, B36 and B46": "6 B at 1.73 to 1.86 Å and 1 Al at 2.22 to 2.48 Å", "B7, B10, B20, B25, B30 and B52": "6 B at 1.76 to 1.86 Å, 1 Al at 2.38 to 2.60 Å and 1 La at 2.77 to 2.97 Å", "B8 and B48": "6 B at 1.74 to 1.85 Å and 1 La at 2.73 to 3.03 Å", "B11, B21, B35 and B45": "6 B at 1.75 to 1.87 Å and 2 Al at 2.29 to 2.55 Å", "B12": "6 B at 1.75 to 1.85 Å and 1 Al at 2.19 Å", "B13, B27, B31 and B43": "4 B (3 at 1.73 to 1.87 and 1 at 2.08 to 2.11 Å) and 2 Al at 2.05 to 2.15 Å", "B18 and B28": "3 B at 1.74 to 1.81 Å, 1 Al at 2.03 to 2.04 Å and 1 La at 2.53 to 2.54 Å", "B29 and B39": "3 B at 1.77 to 1.79 Å, 2 Al at 2.11 to 2.13 Å and 1 La at 2.58 to 2.59 Å", "B32 and B50": "6 B at 1.76 to 1.84 Å, 1 Al at 2.41 to 2.50 Å and 1 La at 2.78 to 2.92 Å", "B33 and B51": "6 B at 1.77 to 1.83 Å and 2 Al at 2.56 to 2.66 Å", "B34 and B49": "6 B at 1.73 to 1.84 Å and 1 Al at 2.61 to 2.62 Å", "B37 and B47": "6 B at 1.80 to 1.85 Å and 1 La at 2.84 to 2.85 Å"}, "shortest_distances_of_other_pairs_Å": {"Al–Al": 3.04}, "lowest_mixture_of_other_formulas": [{"formula": "Al3B28", "space_group": "P1", "share_of_atoms": 0.667, "formation_energy_eV_per_atom": -0.039, "structure_is_by_analogy": true}, {"formula": "LaB6", "space_group": "Pm-3m", "share_of_atoms": 0.226, "formation_energy_eV_per_atom": -0.628, "structure_is_from": "the Materials Project"}, {"formula": "B", "share_of_atoms": 0.107}], "energy_above_that_mixture_meV_per_atom": 15}, "structure": {"cell": {"a": 7.291, "b": 7.322, "c": 10.969, "alpha": 103.92, "beta": 100.26, "gamma": 111.17}, "sites": [["La", "1a", -0.0025, -0.0004, 0.0008], ["La", "1a", 0.2043, 0.4865, 0.2861], ["Al", "1a", 0.5685, 0.1927, 0.6247], ["Al", "1a", 0.5971, 0.4845, 0.8839], ["Al", "1a", 0.6184, 0.7698, 0.1554], ["Al", "1a", 0.9511, 0.463, 0.5143], ["B", "1a", 0.2031, 0.6028, 0.7785], ["B", "1a", 0.204, 0.2565, 0.4447], ["B", "1a", 0.2017, 0.0981, 0.2818], ["B", "1a", 0.2059, 0.7592, 0.9397], ["B", "1a", 0.2205, 0.1165, 0.5551], ["B", "1a", 0.2212, 0.3683, 0.8017], ["B", "1a", 0.2252, 0.6197, 0.0566], ["B", "1a", 0.2269, 0.8727, 0.3055], ["B", "1a", 0.2315, 0.3752, 0.9713], ["B", "1a", 0.2362, 0.8744, 0.4721], ["B", "1a", 0.351, 0.6105, 0.9334], ["B", "1a", 0.3566, 0.1131, 0.4313], ["B", "1a", 0.3704, 0.2845, 0.7143], ["B", "1a", 0.3772, 0.6862, 0.6901], ["B", "1a", 0.3856, 0.526, 0.5354], ["B", "1a", 0.3817, 0.0257, 0.0301], ["B", "1a", 0.3808, 0.1873, 0.1919], ["B", "1a", 0.3803, 0.799, 0.2184], ["B", "1a", 0.4017, 0.2889, 0.0564], ["B", "1a", 0.4059, 0.7898, 0.5568], ["B", "1a", 0.5214, 0.5278, 0.6842], ["B", "1a", 0.517, 0.0285, 0.1866], ["B", "1a", 0.5608, 0.1953, 0.9718], ["B", "1a", 0.5629, 0.9462, 0.725], ["B", "1a", 0.5646, 0.4494, 0.227], ["B", "1a", 0.5743, 0.7014, 0.4787], ["B", "1a", 0.5708, 0.1852, 0.814], ["B", "1a", 0.5826, 0.6985, 0.3202], ["B", "1a", 0.6108, 0.7837, 0.9632], ["B", "1a", 0.6294, 0.7778, 0.8023], ["B", "1a", 0.625, 0.286, 0.4648], ["B", "1a", 0.6292, 0.0297, 0.0546], ["B", "1a", 0.6433, 0.5326, 0.5578], ["B", "1a", 0.6305, 0.2779, 0.3068], ["B", "1a", 0.6741, 0.4461, 0.0949], ["B", "1a", 0.6865, 0.9506, 0.5956], ["B", "1a", 0.7911, 0.1854, 0.224], ["B", "1a", 0.8026, 0.6939, 0.7257], ["B", "1a", 0.821, 0.6779, 0.0676], ["B", "1a", 0.8133, 0.452, 0.2508], ["B", "1a", 0.8149, 0.2903, 0.0888], ["B", "1a", 0.8216, 0.9531, 0.7468], ["B", "1a", 0.8221, 0.1867, 0.5631], ["B", "1a", 0.8287, 0.7932, 0.5913], ["B", "1a", 0.8429, 0.3659, 0.8445], ["B", "1a", 0.8444, 0.8651, 0.3507], ["B", "1a", 0.9625, 0.1003, 0.3093], ["B", "1a", 0.9687, 0.6086, 0.8088], ["B", "1a", 0.9731, 0.106, 0.4777], ["B", "1a", 0.9757, 0.6048, 0.9753], ["B", "1a", 0.9748, 0.3633, 0.7234], ["B", "1a", 0.9765, 0.8585, 0.2279], ["B", "1a", 0.9944, 0.2211, 0.8357], ["B", "1a", 0.9948, 0.3805, 0.9985], ["B", "1a", 0.9934, 0.7207, 0.3408], ["B", "1a", 0.9985, 0.8759, 0.5016]], "relaxed_in": "r²SCAN", "before_relaxation": {"source": "a guess, made by putting other elements into another crystal's structure, and relaxing or resizing it with learned potentials", "space_group": "P1", "cell": {"a": 7.283, "b": 7.301, "c": 10.998, "alpha": 103.62, "beta": 100.67, "gamma": 111}, "sites": [["La", "1a", 0, 0, 0], ["La", "1a", 0.2085, 0.4844, 0.2791], ["Al", "1a", 0.5482, 0.1653, 0.6163], ["Al", "1a", 0.5801, 0.4727, 0.8899], ["Al", "1a", 0.6416, 0.805, 0.167], ["Al", "1a", 0.9326, 0.5188, 0.5867], ["B", "1a", 0.2004, 0.6025, 0.7794], ["B", "1a", 0.2013, 0.257, 0.4442], ["B", "1a", 0.2032, 0.0966, 0.2808], ["B", "1a", 0.206, 0.7619, 0.9407], ["B", "1a", 0.2194, 0.1147, 0.5532], ["B", "1a", 0.2209, 0.3683, 0.8027], ["B", "1a", 0.2252, 0.62, 0.0559], ["B", "1a", 0.229, 0.8711, 0.3047], ["B", "1a", 0.2315, 0.3758, 0.9718], ["B", "1a", 0.2348, 0.8702, 0.4698], ["B", "1a", 0.3502, 0.6113, 0.9331], ["B", "1a", 0.3538, 0.1131, 0.4306], ["B", "1a", 0.3693, 0.2845, 0.7121], ["B", "1a", 0.374, 0.6862, 0.6877], ["B", "1a", 0.3782, 0.5237, 0.5332], ["B", "1a", 0.3823, 0.0268, 0.0288], ["B", "1a", 0.3827, 0.1883, 0.1929], ["B", "1a", 0.3837, 0.7993, 0.2171], ["B", "1a", 0.4021, 0.2903, 0.0571], ["B", "1a", 0.4036, 0.7866, 0.5539], ["B", "1a", 0.5146, 0.5262, 0.6851], ["B", "1a", 0.5184, 0.0321, 0.1866], ["B", "1a", 0.5624, 0.1964, 0.9729], ["B", "1a", 0.5623, 0.9444, 0.7237], ["B", "1a", 0.5651, 0.4485, 0.2265], ["B", "1a", 0.5716, 0.7016, 0.4765], ["B", "1a", 0.5727, 0.1845, 0.8129], ["B", "1a", 0.5842, 0.6981, 0.3182], ["B", "1a", 0.6113, 0.78, 0.9654], ["B", "1a", 0.628, 0.779, 0.8044], ["B", "1a", 0.6302, 0.2884, 0.4669], ["B", "1a", 0.631, 0.0305, 0.0538], ["B", "1a", 0.6327, 0.5333, 0.5576], ["B", "1a", 0.6341, 0.2809, 0.3078], ["B", "1a", 0.6749, 0.4459, 0.0957], ["B", "1a", 0.6862, 0.9496, 0.5966], ["B", "1a", 0.7943, 0.1892, 0.2255], ["B", "1a", 0.7964, 0.6931, 0.7261], ["B", "1a", 0.8143, 0.6781, 0.0665], ["B", "1a", 0.8151, 0.4515, 0.2506], ["B", "1a", 0.8162, 0.2896, 0.0888], ["B", "1a", 0.8209, 0.954, 0.7483], ["B", "1a", 0.822, 0.1914, 0.5629], ["B", "1a", 0.8243, 0.7929, 0.5906], ["B", "1a", 0.8407, 0.3663, 0.8469], ["B", "1a", 0.8479, 0.8646, 0.3524], ["B", "1a", 0.9653, 0.1029, 0.3109], ["B", "1a", 0.9657, 0.608, 0.8109], ["B", "1a", 0.9735, 0.1078, 0.4787], ["B", "1a", 0.9744, 0.6076, 0.9771], ["B", "1a", 0.9755, 0.3601, 0.7286], ["B", "1a", 0.9779, 0.8582, 0.2277], ["B", "1a", 0.9944, 0.2197, 0.8368], ["B", "1a", 0.9954, 0.3818, 0.9997], ["B", "1a", 0.9945, 0.7162, 0.3398], ["B", "1a", 0.9996, 0.8726, 0.5007]]}}, "notes_on_the_results": {"notes": ["The crystal's relaxation moved far from the starting structure.", "No moments survive from a start with parallel spins. The first, coarse run had moments, which died in the relaxation.", "Whether the band gap is direct is left open, since the calculated cell is nearly 2 copies of a smaller one, whose bands it folds together.", "In r²SCAN, a gap as narrow as this crystal's is often half the real one, or less."]}, "run_times": {"relaxation_and_ground_state": ["The learned potential PET-MAD, first guess at the structure, which DFT may not use (62 atoms): 18 s on 4 vCPUs (AMD EPYC).", "r²SCAN single point, 5 runs (62 atoms): from 11 s (24 k-points, light settings) to 48 s (128 k-points) on 16 vCPUs (AMD EPYC), summing to 2.3 min.", "r²SCAN relaxation, 2 runs (62 atoms, 75 k-points, spin-polarised, 14 steps): 4.0 to 4.1 min each on 16 vCPUs (AMD EPYC).", "r²SCAN single point with band energies, 3 runs (62 atoms, 60 k-points): from 21 s (bands at 15 k-points) to 75 s (bands at 191 k-points) on 16 vCPUs (AMD EPYC), summing to 2.7 min.", "Together these used 3.5 vCPU-hours."]}}